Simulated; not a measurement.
{"formula": "Fe8Al2Si", "space_group": "C2/m", "property": "vacancy", "of": {"defect": "Al vacancy", "charge": 0}, "method": {"name": "r²SCAN supercell, relaxed in a fixed cell", "program": "dft", "known_error": "In 25 pure metals the vacancy's energy was 0.3 eV from the measured one on average and up to 1.1 eV off; no alloy or metallic compound was checked, and of magnetic compounds only two oxides, whose O vacancies were 0.3 and 0.9 eV too high."}, "notes": ["It is in a ferromagnetic supercell of 88 atoms that repeats every 10.2 Å.", "In the compound the chemical potential of Al is at most its element's, and wherever it is lower, the vacancy costs less by as much.", "The remaining notes are on the crystal's structure and ground state.", "r²SCAN puts the magnetic metals Cr, Fe and Co too low in energy beside many of their compounds, so one that has been made can seem unstable, most of all where that element is among its competing phases.", "r²SCAN can give a metal moments that are too large, or that the real one lacks, and can choose the wrong order."], "structure": {"cell": {"a": 11.955, "b": 4.052, "c": 6.144, "beta": 117.67}, "sites": [["Fe", "4i", 0.0858, 0, 0.4488], ["Fe", "4i", 0.1803, 0, 0.8983], ["Fe", "4i", 0.3632, 0, 0.8289], ["Fe", "4i", 0.4638, 0, 0.2704], ["Al", "4i", 0.2807, 0, 0.3632], ["Si", "2a", 0, 0, 0]], "relaxed_in": "r²SCAN", "starting_structure": "a calculated one from the Alexandria database"}, "values": {"formation_energy_with_its_atom_put_in_its_element_eV": 2.51, "the_same_with_no_atom_moved_eV": 2.97, "element_as": "fcc Al (space group Fm-3m)", "change_of_net_moment_muB": 1.4}, "ground_state": {"method": "r²SCAN", "program": "dft", "energy_above_hull_meV_per_atom": 41, "magnetic_order": "ferromagnetic"}, "notes_on_the_results": {"notes": ["Relaxing moves the nearest atoms: 11 Fe by between 0.20 Å inwards and 0.09 Å outwards; 2 Al by 0.03 Å outwards.", "A learned potential (PET-OMat) gave DFT its first guess, and found no other low minimum by pushing the atoms around this vacancy."]}, "run_times": {"this_property": ["The learned potential PET-OMat, relaxations of a supercell with a vacancy (87 atoms, 1 defect position): 28 s on 16 vCPUs (AMD EPYC).", "r²SCAN relaxation in a fixed cell, 2 runs (16 k-points, spin-polarised, 5 steps): 2.5 min (87 atoms) and 3.2 min (88 atoms) on 16 vCPUs (AMD EPYC).", "r²SCAN single point, 3 runs (spin-polarised): from 89 s (11 atoms, 1,152 k-points) to 12 min (87 atoms, 144 k-points) on 16 vCPUs (AMD EPYC), summing to 15 min.", "r²SCAN single point (11 atoms, 128 k-points, spin-polarised): 19 s on 4 vCPUs (AMD EPYC).", "Together these used 5.7 vCPU-hours.", "Its runs, timed or not, include those on the perfect crystal, but not any shared ones behind its element's energy."]}}